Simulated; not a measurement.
{"formula": "RbHg2InF8", "space_group": "P-1", "property": "effective masses", "method": {"name": "r²SCAN without spin–orbit coupling or phonons, as the bare bands' conductivity masses, averaged over each edge's carriers at 300 K", "program": "The DFT code and BoltzTraP2 26.3.1", "known_error": "In our tests against HSE06 with spin–orbit coupling, r²SCAN's mean masses were 8% off for the electrons of 12 semiconductors and 13% off for the holes of nine, which were mostly too light."}, "notes": ["A carrier's mass is the harmonic mean over directions.", "The distance to the next band is the least at one k-point, among the states within 0.1 eV of the edge.", "Spin–orbit coupling on its heavy atoms can change the masses markedly.", "Coordinates of k are in the reciprocal axes of the conventional cell.", "The remaining notes are on the crystal's structure and ground state.", "The gap of a halide in r²SCAN is typically 25 to 35% too narrow, by our tests."], "values": {"electron_mass_mₑ": 0.62, "electron_masses_by_direction_mₑ": {"at 14° from [11−1]": 0.51, "at 16° from [1−10]": 0.65, "at 21° from [111]": 0.74}, "electron_density_of_states_mass_mₑ": 0.62, "effective_density_of_conduction_states_at_300_K_per_cm3": 1.2e+19, "conduction_bottom_at": "Γ", "distance_to_the_next_conduction_band_eV": 1.94, "hole_mass_mₑ": 2.4, "hole_masses_by_direction_mₑ": {"at 21° from [1−10]": 1.1, "at 9° from [01−1]": 4.3, "at 12° from [110]": 7.5}, "hole_density_of_states_mass_mₑ": 3.1, "effective_density_of_valence_states_at_300_K_per_cm3": 1.4e+20, "valence_top_at": "zone-boundary point k = (0.5, 0, 0.5)", "distance_to_the_next_valence_band_eV": 0.18}, "structure": {"cell": {"a": 4.693, "b": 5.609, "c": 7.847, "alpha": 80.11, "beta": 85.06, "gamma": 88.77}, "sites": [["Rb", "1a", 0, 0, 0], ["Hg", "2i", 0.4456, 0.4652, 0.2444], ["In", "1b", 0, 0, 0.5], ["F", "2i", 0.0852, 0.7378, 0.716], ["F", "2i", 0.153, 0.7911, 0.3229], ["F", "2i", 0.3723, 0.2222, 0.4809], ["F", "2i", 0.4757, 0.2738, 0.9784]], "relaxed_in": "r²SCAN", "starting_structure": "a calculated one from the Alexandria database"}, "ground_state": {"method": "r²SCAN", "program": "dft", "energy_above_hull_meV_per_atom": 64, "magnetic_order": "none"}, "run_times": {"this_property": ["r²SCAN single point with band energies, 5 runs (12 atoms, 60 k-points): from 4 s (bands at 146 k-points) to 26 s (bands at 320 k-points) on 16 vCPUs, summing to 57 s.", "BoltzTraP2, band interpolation and Boltzmann transport (12 atoms, 3 bands, 667 irreducible k-points): 16 s on 4 vCPUs (Intel Xeon).", "Together these used 16 vCPU-minutes."]}}